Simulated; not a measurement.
{"film": "amorphous Ta₂O₅", "guest": "Cr", "charge": "+3", "method": "Plane-wave PAW DFT in our DFT code, at Γ, in fixed periodic cells with one added atom of the guest. Many starts were proposed by a learned potential, and r²SCAN found every structure here, with a cutoff of 330 eV, coarse grids and a held total spin. Energies are single points at those structures, with a free spin and the program's search for lower electronic states, in r²SCAN, r²SCAN+rVV10 and PBEsol at 570 eV, and in HSE06 and DD-PBE0 at 510 eV. (The cutoffs are smooth, and the program's warnings quote their upper ends, 10% higher.) Another method may prefer another site, spin or path than r²SCAN's. DD-PBE0 is PBE0 with 1/ε∞ of exact exchange, here 0.23. A full shell with a wide gap was tested for a magnetic state only in r²SCAN. There is no spin–orbit coupling, and no thermal or zero-point term. A cell's highest filled and lowest empty Kohn–Sham levels are given where they lie at the guest, shifted for its images, which can put them outside the gap.", "cells": "The film is modelled by 6 periodic cells, with no surface, which were chosen from 8 for a low energy and a wide gap. First the learned potential PET-MAD-S 1.6 quenched them from the melt at a median rate of about 70 K/ps, with springs to keep hot anions from pairing. r²SCAN, in an earlier build of our DFT code, then aged each by keeping whichever of over 100 local disturbances lowered it, and r²SCAN+rVV10 relaxed it to zero stress. This record uses 3 of them.", "check_against_measurements": "This film and charge haven't been checked. In the method's main check, which it missed, singly charged ions' barriers in SiO₂ and As₂Se₃ were about a quarter too low. Six looser comparisons were from 56% too low to 31% too high, and four disputed or doubtful measurements were missed by factors of 2 to 9.", "known_errors": "Cells' barriers scatter by a median 21% of their mean. A missed chain leaves a barrier too high, and a missed site too low. Searched twice as hard from another seed, 11 barriers under 2.8 eV moved by a mean of 7% (37% at worst). Higher ones are usually too high: 11 moved by a mean of 12% (39% at worst), mostly downwards. The RPA, at r²SCAN's structures, differed from 113 full shells' barriers by a mean of 4%, and VASP's r²SCAN from 14 barriers by 1%. In cells four times as large, 9 barriers at charge +1 moved by a mean of 1.4%, and 3 other saddles weren't found again. Real films have rarer and deeper traps, and other defects, than a few small cells do.", "film_alone": {"atoms_in_a_cell": {"O": 75, "Ta": 30}, "density_g_per_cm3": 7.82, "r²SCAN_permittivity_at_Γ_as_a_median_of_three_cells": {"static": 22.33, "optical": 4.35}, "gap_at_Γ_eV": {"r²SCAN": 3.74, "r²SCAN+rVV10": 3.73, "PBEsol": 3.27, "HSE06": 4.81, "DD-PBE0": 5.39}}, "definitions": "A cell's barrier is the highest top on the lowest chain of hops found that takes the guest from its lowest site to a site at least 10 Å away, and counts from the lowest site. The search, in r²SCAN, pulled the guest from the low sites in many directions, ran elastic bands between some of them, converged the saddles that mattered, and relaxed to both sides of each. The other methods were run only at the first site and r²SCAN's one or two highest tops, so they can miss their own highest. It's that atom's own barrier, with no field and no other defect. The charge is the whole cell's, and the barrier has no correction for its images. The film's strain energy is that of its atoms as they stand, with the guest taken away, over the untouched film. Its lasting change compares the last site with the first, each emptied and relaxed. Two of the film's atoms count as bonded up to 0.33 Å over their covalent radii's sum, unless both are Si, Ge, B or P and they share two or more N, O or C neighbours. A bond is listed as broken or made only if their distance also changes by over 0.5 Å, and a metal's contacts with metals, Si or Ge aren't listed.", "this_charge's_mean_energy_over_the_stablest_at_mid-gap_eV": {"r²SCAN": 0.0, "HSE06": 0.0}, "mean_barrier_eV": {"r²SCAN": 2.39, "r²SCAN+rVV10": 2.39, "PBEsol": 2.2, "HSE06": 2.42, "DD-PBE0": 2.4}, "methods_spread_percent_of_r²SCAN's": 9, "methods_agree_on_the_cells'_order": false, "rates": {"about": "log₁₀ of the rate a second of such a move, from each method's mean barrier, with an assumed prefactor of 10¹³ a second, no field, and the film and the charge unchanged. An error of 0.2 eV is 1.5 powers of ten at 400 °C.", "100 °C": {"r²SCAN": -19.3, "r²SCAN+rVV10": -19.3, "PBEsol": -16.7, "HSE06": -19.7, "DD-PBE0": -19.4, "r²SCAN's_slowest_and_fastest_cells": [-20.2, -18.5]}, "400 °C": {"r²SCAN": -4.9, "r²SCAN+rVV10": -4.9, "PBEsol": -3.5, "HSE06": -5.1, "DD-PBE0": -5.0, "r²SCAN's_slowest_and_fastest_cells": [-5.4, -4.5]}}, "by_cell": {"cell 1": {"search": "165 pulls and 9 bands met 103 sites and 12 converged saddles, in 5,547 force calls, of which the last 3,921 gained little or nothing.", "barrier_eV": {"r²SCAN": 2.33, "r²SCAN+rVV10": 2.31, "PBEsol": 2.42, "HSE06": 2.51, "DD-PBE0": 2.47}, "r²SCAN": {"lowest_site": {"film's_bonds_changed": "none", "neighbours_Å": "O 1.89, O 2.00, O 2.01, O 2.05, O 2.08, O 2.12", "guest's_Bader_charge_e": 1.89, "cell's_moment_μB": 3.0, "guest's_Hirshfeld_moment_μB": 2.71, "highest_filled_level": {"over_the_film's_valence_edge_eV": 0.15, "share_on_the_guest": 0.69}, "lowest_empty_level": {"over_the_film's_valence_edge_eV": 2.87, "share_on_the_guest": 0.54}, "film's_strain_energy_eV": 4.5, "atoms_within_3.6_Å_of_the_guest_xyz": "O 0.76 1.28 1.16; O -0.95 -1.32 -1.15; O -0.55 -0.66 1.81; O 1.11 1.19 -1.25; O -1.25 1.57 -0.54; O 1.33 -1.65 -0.08; Ta 0.40 2.87 -0.07; Ta 0.72 -2.13 -1.87; Ta 0.62 0.64 2.97; O 1.41 -0.82 -2.88; Ta -2.44 -1.18 2.34"}, "highest_top": {"distance_from_the_lowest_site_Å": 8.3, "film's_bonds_changed_since_then": "none", "neighbours_Å": "O 1.89, O 1.97, O 2.02, O 2.22, O 2.41", "guest's_Bader_charge_e": 1.85, "cell's_moment_μB": 3.0, "guest's_Hirshfeld_moment_μB": 2.78, "highest_filled_level": {"over_the_film's_valence_edge_eV": -0.32, "share_on_the_guest": 0.35}, "lowest_empty_level": {"over_the_film's_valence_edge_eV": 1.23, "share_on_the_guest": 0.75}, "film's_strain_energy_eV": 5.08}, "hops": [{"neighbours_at_the_top_Å": "O 1.87, O 1.90, O 1.93, O 2.01, O 2.55", "neighbours_there_Å": "O 1.89, O 1.92, O 1.94, O 1.95, O 2.09", "guest_moves_Å": 2.1, "film's_largest_move_Å": 0.8}, {"neighbours_at_the_top_Å": "O 1.89, O 1.90, O 1.95, O 2.05, O 2.25, O 2.34", "neighbours_there_Å": "O 1.91, O 1.97, O 1.99, O 2.02, O 2.04, O 2.05", "guest_moves_Å": 2.3, "film's_largest_move_Å": 0.6}, {"neighbours_at_the_top_Å": "O 1.79, O 1.90, O 1.98, O 2.07, O 2.50", "guest_moves_Å": 1.3, "film's_largest_move_Å": 0.5}, {"top_is": "the highest point of a pull or a band, as no saddle converged", "guest_moves_Å": 2.1, "film's_largest_move_Å": 0.7, "lesser_sites_passed": 1}, {"neighbours_at_the_top_Å": "O 1.89, O 1.89, O 1.93, O 1.95, O 2.54", "neighbours_there_Å": "O 1.89, O 1.92, O 1.95, O 2.01, O 2.12", "guest_moves_Å": 2.7, "film's_largest_move_Å": 0.3, "lesser_sites_passed": 1}, {"neighbours_at_the_top_Å": "O 1.89, O 1.97, O 2.02, O 2.22, O 2.41", "neighbours_there_Å": "O 1.85, O 1.86, O 1.91, O 1.92", "guest_moves_Å": 2.9, "film's_largest_move_Å": 0.4, "lesser_sites_passed": 2}], "film's_bonds_changed_at_the_end": "none", "lasting_change_in_the_film_eV": 0.0}}, "cell 2": {"search": "6 paths that a learned potential proposed, 171 pulls and 13 bands met 120 sites and 27 converged saddles, in 8,374 force calls, of which the last 4,397 gained little or nothing.", "barrier_eV": {"r²SCAN": 2.37, "r²SCAN+rVV10": 2.38, "PBEsol": 2.01, "HSE06": 2.39, "DD-PBE0": 2.38}, "r²SCAN": {"lowest_site": {"film's_bonds_changed": {"broken": {"Ta–O": 3}, "made": {"Ta–O": 3}}, "guest's_Bader_charge_e": 1.88, "cell's_moment_μB": 3.0, "guest's_Hirshfeld_moment_μB": 2.73, "highest_filled_level": {"over_the_film's_valence_edge_eV": 0.29, "share_on_the_guest": 0.61}, "lowest_empty_level": {"over_the_film's_valence_edge_eV": 2.8, "share_on_the_guest": 0.62}, "film's_strain_energy_eV": 4.37}, "highest_top": {"distance_from_the_lowest_site_Å": 8.8, "film's_bonds_changed_since_then": {"broken": {"Ta–O": 2}, "made": {"Ta–O": 3}}, "neighbours_Å": "O 1.77, O 1.85, O 1.91, O 1.94, O 2.36", "guest's_Bader_charge_e": 1.74, "cell's_moment_μB": 3.0, "guest's_Hirshfeld_moment_μB": 2.62, "highest_filled_level": {"over_the_film's_valence_edge_eV": 0.47, "share_on_the_guest": 0.64}, "lowest_empty_level": {"over_the_film's_valence_edge_eV": 1.66, "share_on_the_guest": 0.67}, "film's_strain_energy_eV": 5.07, "atoms_within_3.6_Å_of_the_guest_xyz": "O 1.33 0.53 1.03; O -1.36 -0.61 -1.10; O -0.98 1.60 0.37; O 0.84 -1.71 -0.38; O 0.72 0.85 -2.08; Ta -2.39 0.97 -0.89; Ta 0.66 -1.26 -2.46; Ta 0.16 2.26 1.95; O 2.67 -0.28 -1.38; Ta 0.37 -2.91 1.12; Ta 3.05 -0.58 0.51; O -1.20 -2.27 2.03; O -0.48 0.76 3.15; O -1.64 1.62 -2.47; O -3.17 0.66 1.05; O 2.16 -2.04 1.66"}, "hops": [{"top_eV": 1.88, "neighbours_at_the_top_Å": "O 1.92, O 1.92, O 2.11, O 2.26, O 2.32, O 2.35", "next_site_eV": 0.98, "neighbours_there_Å": "O 1.92, O 1.94, O 1.94, O 1.97, O 2.02, O 2.06", "guest_moves_Å": 2.9, "film's_largest_move_Å": 1.6, "lesser_sites_passed": 5}, {"top_eV": 2.17, "next_site_eV": 0.85, "guest_moves_Å": 2.2, "film's_largest_move_Å": 1.4, "lesser_sites_passed": 3}, {"top_eV": 1.84, "top_is": "the highest point of a pull or a band, as no saddle converged", "next_site_eV": 0.12, "neighbours_there_Å": "O 1.91, O 1.91, O 1.93, O 2.01, O 2.09, O 2.31", "guest_moves_Å": 2.1, "film's_largest_move_Å": 1.0}, {"top_eV": 1.94, "next_site_eV": 1.21, "guest_moves_Å": 2.4, "film's_largest_move_Å": 0.6, "lesser_sites_passed": 3}, {"top_eV": 2.37, "neighbours_at_the_top_Å": "O 1.77, O 1.85, O 1.91, O 1.94, O 2.36", "next_site_eV": 0.58, "neighbours_there_Å": "O 1.98, O 1.99, O 1.99, O 2.00, O 2.00, O 2.04", "guest_moves_Å": 2.6, "film's_largest_move_Å": 1.0, "lesser_sites_passed": 1}, {"top_eV": 2.22, "next_site_eV": 0.54, "neighbours_there_Å": "O 1.92, O 1.93, O 1.97, O 2.03, O 2.05, O 2.19", "guest_moves_Å": 2.6, "film's_largest_move_Å": 0.8, "lesser_sites_passed": 1}], "film's_bonds_changed_at_the_end": {"broken": {"Ta–O": 4}, "made": {"Ta–O": 4}}, "lasting_change_in_the_film_eV": 0.0}}, "cell 3": {"search": "6 paths that a learned potential proposed, 190 pulls and 13 bands met 130 sites and 25 converged saddles, in 8,145 force calls, of which the last 3,911 gained little or nothing.", "barrier_eV": {"r²SCAN": 2.46, "r²SCAN+rVV10": 2.48, "PBEsol": 2.16, "HSE06": 2.35, "DD-PBE0": 2.34}, "r²SCAN": {"lowest_site": {"film's_bonds_changed": "none", "neighbours_Å": "O 1.93, O 1.97, O 1.98, O 2.00, O 2.01, O 2.10", "guest's_Bader_charge_e": 1.89, "cell's_moment_μB": 3.0, "guest's_Hirshfeld_moment_μB": 2.67, "highest_filled_level": {"over_the_film's_valence_edge_eV": 0.23, "share_on_the_guest": 0.59}, "lowest_empty_level": {"over_the_film's_valence_edge_eV": 3.08, "share_on_the_guest": 0.47}, "film's_strain_energy_eV": 4.0}, "highest_top": {"distance_from_the_lowest_site_Å": 9.8, "film's_bonds_changed_since_then": {"broken": {"Ta–O": 2}}, "neighbours_Å": "O 1.84, O 1.85, O 1.95, O 2.01, O 2.62", "guest's_Bader_charge_e": 1.81, "cell's_moment_μB": 3.0, "guest's_Hirshfeld_moment_μB": 2.75, "highest_filled_level": {"over_the_film's_valence_edge_eV": 0.23, "share_on_the_guest": 0.62}, "lowest_empty_level": {"over_the_film's_valence_edge_eV": 1.58, "share_on_the_guest": 0.68}, "film's_strain_energy_eV": 4.96, "atoms_within_3.6_Å_of_the_guest_xyz": "O 1.37 0.51 -1.11; O 0.09 0.19 1.84; O -1.71 -0.77 0.54; O -1.14 0.40 -1.61; O 0.68 -2.34 0.96; O 0.27 -1.92 -2.04; Ta -1.02 -2.12 1.62; Ta 0.30 -0.19 -2.92; O 2.82 -0.54 0.80; Ta -2.94 -0.40 -1.17; O 2.01 2.08 1.43; Ta 3.07 1.13 -0.12; Ta 0.56 1.71 2.84"}, "hops": [{"top_eV": 1.61, "neighbours_at_the_top_Å": "O 1.80, O 1.87, O 1.91, O 2.09, O 2.56", "next_site_eV": 0.84, "neighbours_there_Å": "O 1.93, O 1.93, O 1.97, O 1.98, O 2.04", "guest_moves_Å": 2.9, "film's_largest_move_Å": 0.7, "lesser_sites_passed": 3}, {"top_eV": 2.14, "neighbours_at_the_top_Å": "O 1.82, O 1.88, O 1.89, O 1.90", "next_site_eV": 1.05, "guest_moves_Å": 2.3, "film's_largest_move_Å": 0.8, "lesser_sites_passed": 3}, {"top_eV": 2.17, "neighbours_at_the_top_Å": "O 1.76, O 1.88, O 1.91, O 2.39, O 2.40", "next_site_eV": 1.44, "guest_moves_Å": 1.8, "film's_largest_move_Å": 1.0, "lesser_sites_passed": 3}, {"top_eV": 2.25, "neighbours_at_the_top_Å": "O 1.85, O 1.90, O 1.93, O 2.07, O 2.57, O 2.58", "next_site_eV": 0.7, "neighbours_there_Å": "O 1.88, O 1.91, O 1.94, O 1.98, O 2.01", "guest_moves_Å": 2.6, "film's_largest_move_Å": 2.0, "lesser_sites_passed": 3}, {"top_eV": 1.12, "next_site_eV": 0.68, "neighbours_there_Å": "O 1.91, O 1.91, O 1.93, O 1.99, O 2.00", "guest_moves_Å": 1.2, "film's_largest_move_Å": 1.0, "lesser_sites_passed": 1}, {"top_eV": 2.46, "neighbours_at_the_top_Å": "O 1.84, O 1.85, O 1.95, O 2.01, O 2.62", "next_site_eV": 1.53, "neighbours_there_Å": "O 1.87, O 1.88, O 1.97, O 2.14, O 2.19", "guest_moves_Å": 3.4, "film's_largest_move_Å": 0.8, "lesser_sites_passed": 2}], "film's_bonds_changed_at_the_end": {"broken": {"Ta–O": 1}}, "lasting_change_in_the_film_eV": 0.0}}}, "run_times": ["further relaxations at one charge, in r²SCAN at the searches' cutoff, in our DFT code, 3 runs (106 atoms): 144 to 160 s each on one H100.", "a stretch of the search for hops, in r²SCAN at the searches' cutoff, in our DFT code, 5 runs (106 atoms): 726 to 1,302 s each on one H100.", "bands that could complete a lower chain, in r²SCAN at the searches' cutoff, in our DFT code, 3 runs (106 atoms): 65 to 131 s each on one H100.", "single points in r²SCAN, with the search for lower states, in our DFT code, 9 runs (105 to 106 atoms): 254 to 1,412 s each on 8 vCPUs (AMD EPYC 9755).", "single points in r²SCAN, then r²SCAN+rVV10, then PBEsol, with the search for lower states, in our DFT code, 8 runs (106 atoms): 328 to 813 s each on 8 vCPUs (AMD EPYC 9755).", "single points in HSE06, then DD-PBE0, with the search for lower states, in our DFT code, 8 runs (106 atoms): 37 to 57 s each on one H100.", "relaxations of the film with the guest taken out, in r²SCAN at the searches' cutoff, in our DFT code, 3 runs (105 atoms): 210 to 290 s each on 4 vCPUs (AMD EPYC 9755).", "searches for saddles and their ends with a learned potential, and not DFT, 4 runs (106 atoms): 336 to 543 s each on one shared H100.", "saddles from proposed paths, in r²SCAN at the searches' cutoff, in our DFT code, 2 runs (106 atoms): 231 to 254 s each on one H100."]}